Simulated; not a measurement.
{"formula": "YRh3Ge2", "space_group": "P6/mmm", "property": "Bader charges", "method": {"name": "r²SCAN, with Bader's analysis of the density", "program": "our DFT code", "known_error": "In our tests on over 100 crystals, our DFT code's and VASP's mean charges of an element differed by 0.01 e in the median, and by about 0.3 e at most, in perchlorates, where our DFT code's match a calculation with all the electrons."}, "notes": ["A Bader charge is not an oxidation state: in a salt it's usually smaller, and in an alloy it also counts how the atoms share the space.", "Our own script averages the atoms' charges, and gives any maximum of the density on a bond between two like atoms of a non-metal or metalloid to those atoms.", "Electrons between the atoms, as in an electride, count as an atom's unless the density has a maximum there."], "values": {"mean_charges_e": {"Y": 1.84, "Rh": -0.71, "Ge": 0.15}, "mean_basin_volumes_Å3": {"Y": 15.8, "Rh": 18.8, "Ge": 14.2}}, "structure": {"cell": {"a": 5.56, "c": 3.76}, "sites": [["Y", "1a", 0, 0, 0], ["Rh", "3g", 0.5, 0, 0.5], ["Ge", "2c", "1/3", "2/3", 0]], "relaxed_in": "r²SCAN", "starting_structure": "a calculated one from the Open Quantum Materials Database"}, "ground_state": {"method": "r²SCAN", "program": "our DFT code", "energy_above_hull_meV_per_atom": 25, "magnetic_order": "none"}, "notes_on_the_results": {"notes": ["The remaining notes are on the crystal's structure and ground state.", "The crystal lies 25 meV per atom above another structure of this formula, one built by analogy with a form of YRh₃Si₂, in space group Imma."]}, "run_times": {"this_property": ["Our DFT code, r²SCAN single point with Bader charges (6 atoms, 1,053 k-points): 30 s on 4 vCPUs (Intel Xeon)."]}}